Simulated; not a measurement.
{"what": "The least recoil energy that knocks Br off a surface, as in sputtering and in the ion step of plasma atomic layer etching", "surface": "bare Al(110), then modified (added Br: 4 in the cell, or 4.4 per nm²)", "kick": "It's given to the Br atom, along the outward normal.", "series": "Other records change the material, its ending, the modifier, its coverage, the kicked atoms or the angle.", "method": "Born–Oppenheimer molecular dynamics in plane-wave PAW DFT, with r²SCAN in VASP, a cutoff of 400 eV and no dipole correction. It has a shifted 2×2 mesh, Gaussian smearing of 0.2 eV, whose free energy it follows, and the PAW files Al and Br.", "search": "The kicked atoms are given one common velocity, and the rest start still, at 0 K. Velocity Verlet moves them on VASP's forces, with no thermostat and a time step that keeps each move under about 0.1 Å. As bonds stretch, the electrons are solved again from spin-polarised starts, and a lower state is taken. A trial near the threshold then goes back to about where that state became the lower. The energy that it still gains is added to the outward motion of the kicked atoms and their ligands. A trial ends once the leading atom has turned back, or has come clear, with whatever it carries, by 2.5 Å more than the covalent radii's sum and at least 4 Å, or by 0.8 Å less once it's over the whole slab and pulled by under 0.2 eV/Å. One that does neither in 1.6 ps or 700 steps, or that nears the slab's next image, counts as not leaving. One that is clear counts as leaving if it has energy to spare. That is its kinetic energy along the normal, less the binding that remains and the numerical drift of the total energy, of which a hot molecule, or one with atoms that weren't kicked, is charged only its rise's share. The binding comes from the slab and the fragment calculated apart, each neutral and as it stands. Kicks are tried until one that takes it off and one that doesn't lie within 6%. That assumes that a stronger kick never does less, which can fail where the atom runs into others or can take them with it. Where that seemed likely, a weaker kick was tried too.", "limits": "This is one site and one direction, and counts only the first flight. What leaves is taken to be neutral, and the electrons stay in their lowest state that was found. Their total spin is free to change, which a real flight may be too quick for, and would then cost more. There are no vibrations, which would spread the threshold, and no spin–orbit coupling, which would lower it for a heavy open-shell atom. It isn't the ion energy at which sputtering begins, since an ion passes on only part of its energy, and that has to be turned outwards.", "check_against_measurements": "Three thresholds in r²SCAN were checked against electron-beam damage. A threshold's largest part is the energy to free an atom, which was checked by 24 elements' cohesive energies, without zero-point or spin–orbit terms. In r²SCAN those are a mean of 0.36 eV (6%) off, and the differences between elements 0.51 eV (25%), of which 94% have the right sign. The three thresholds meet the marks that were set beforehand, but those differences miss theirs, of 20%, so a comparison between elemental solids is rough. Its bonds to other elements weren't checked.", "slab": "Al₆₄Br₄, over 90 Å². The slab was cut from the bulk crystal, with 8 atomic layers. The lowest 3 are held at the bulk's places. The modified layer is the lowest, in r²SCAN+rVV10 in our DFT code, of those that learned potentials proposed after 7,105 trial structures. A plasma leaves a layer that is less ordered, and often thicker. Its lattice is r²SCAN+rVV10's, from our DFT code. Its free atoms were relaxed in r²SCAN in VASP, to a largest force of 0.04 eV/Å.", "threshold_in_r²SCAN": {"eV": 3.77, "between_eV": [3.673, 3.873], "found": "where the spare energy vanishes, by interpolation", "the_Br_leaves_just_above_it_as": "BrAl"}, "the_kicked_atoms": {"about": "In r²SCAN, before the kick. Bonds are judged by distance, up to 1.25 times the covalent radii's sum, but none is counted between a compound's cations, and only one for an H on a non-metal. Bader's charges scatter by about 0.1 e between like atoms.", "kicked_mass_Da": 79.9, "depth_of_the_Br_under_the_highest_atom_Å": 0.0, "bonds_to_the_rest_Å": {"Br–Al": [2.31]}, "Bader_charges_e": {"the_kicked_Br": -0.77, "mean_of_the_atoms_that_hold_it": {"Al": 0.67}}}, "frozen_removal_energy": {"about": "The energy to take the kicked atoms far away with every atom frozen, theirs and the slab's, as single points on the r²SCAN structure. The slab and the free atoms are each neutral, and each the lowest that a few starting spins led to. The other methods start from r²SCAN's electronic states, and only rVV10 has long-range dispersion. Nothing relaxes, so it's more than a desorption energy.", "eV": {"r²SCAN": 3.29, "r²SCAN+rVV10": 3.42, "PBEsol": 3.37, "RPBE": 2.88}, "the_methods": "agree that it costs energy", "spread_eV": 0.55, "spread_%_of_r²SCAN's": 16.7, "moments_in_r²SCAN_μB": {"free Br": 1, "the slab that is left": 0.0}}, "trials_in_r²SCAN": [{"kick_eV": 3.673, "outcome": "BrAl comes clear, but would fall back", "after_fs": 252, "steps_calculated": 71, "highest_rise_Å": 3.15, "kinetic_energy_along_the_normal_eV": 0.15, "binding_that_remains_eV": 0.21, "spare_eV": -0.08, "drift_of_the_total_energy_%_of_the_kick": 0.6}, {"kick_eV": 3.873, "outcome": "BrAl leaves", "after_fs": 244, "steps_calculated": 70, "highest_rise_Å": 3.35, "kinetic_energy_along_the_normal_eV": 0.26, "binding_that_remains_eV": 0.18, "spare_eV": 0.08, "drift_of_the_total_energy_%_of_the_kick": -0.1}, {"kick_eV": 3.936, "outcome": "BrAl leaves", "after_fs": 243, "steps_calculated": 70, "highest_rise_Å": 3.42, "kinetic_energy_along_the_normal_eV": 0.3, "binding_that_remains_eV": 0.17, "spare_eV": 0.13, "drift_of_the_total_energy_%_of_the_kick": 0.0}, {"kick_eV": 4.645, "outcome": "BrAl leaves", "after_fs": 245, "steps_calculated": 73, "highest_rise_Å": 4.15, "kinetic_energy_along_the_normal_eV": 0.63, "binding_that_remains_eV": 0.16, "spare_eV": 0.44, "drift_of_the_total_energy_%_of_the_kick": 1.1}, {"kick_eV": 4.909, "outcome": "BrAl leaves", "after_fs": 182, "steps_calculated": 56, "highest_rise_Å": 3.31, "kinetic_energy_along_the_normal_eV": 0.75, "binding_that_remains_eV": 0.2, "spare_eV": 0.53, "drift_of_the_total_energy_%_of_the_kick": 0.4}], "the_slowest_flight_that_left": {"about": "In r²SCAN, after the kick of 3.873 eV. The rise, the kinetic energy and the pull are along the normal, for the centre of mass of the kicked atoms with any ligands that hung on them, less any that have broken away. Their moment is that within the PAW spheres, which hold only part of it.", "columns": ["fs", "rise_Å", "kinetic_energy_eV", "the_cell's_potential_energy_eV", "pull_back_eV_per_Å", "moment_μB"], "rows": [[17.29, 0.51, 3.23, 0.58, 1.78, 0.0], [38.02, 1.04, 2.27, 1.28, 1.76, 0.0], [61.34, 1.53, 1.41, 1.89, 1.77, 0.0], [95.81, 2.04, 0.48, 2.32, 2.0, 0.0], [149.57, 2.52, 1.2, 2.5, -1.87, 0.0], [180.74, 3.02, 0.66, 3.14, 1.99, 0.0]], "hardest_pull_eV_per_Å": 2.02, "at_a_rise_of_Å": 2.07, "as_BrAl_comes_clear": {"angle_from_the_normal_deg": 5, "kinetic_energy_of_its_sideways_motion_eV": 0.0, "kinetic_energy_of_its_rotation_and_vibration_eV": 0.91, "kinetic_energy_of_the_slab_eV": 0.22, "largest_move_of_an_atom_of_the_slab_Å": 0.2}}, "least_energy_of_a_particle_that_could_give_the_kick": {"about": "By the kinematics of one elastic head-on collision, from the r²SCAN threshold. They hold only for one direct hit from behind the atom, as by an electron that has crossed a thin foil, and aren't thresholds for a plasma's ions.", "an_ion_eV": {"He": 20.7, "Ne": 5.85, "Ar": 4.24, "Kr": 3.77, "Xe": 4.01}, "an_electron_keV": 123.0}, "tests_of_the_method": {"The frozen removal energy in r²SCAN on a shifted 3×4 mesh": {"eV": 3.24, "difference_eV": -0.05, "difference_%": -1.5}}, "structure": {"about": "In Å, with atoms counted from 0.", "cell": [[11.281, 0.0, 0.0], [0.0, 7.977, 0.0], [0.0, 0.0, 26.2]], "symbols": ["Al", "Al", "Al", "Al", "Al", "Al", "Al", "Al", "Al", "Al", "Al", "Al", "Al", "Al", "Al", "Al", "Al", "Al", "Al", "Al", "Al", "Al", "Al", "Al", "Al", "Al", "Al", "Al", "Al", "Al", "Al", "Al", "Al", "Al", "Al", "Al", "Al", "Al", "Al", "Al", "Al", "Al", "Al", "Al", "Al", "Al", "Al", "Al", "Al", "Al", "Al", "Al", "Al", "Al", "Al", "Al", "Al", "Al", "Al", "Al", "Al", "Al", "Al", "Al", "Br", "Br", "Br", "Br"], "positions": [[1.41, 1.994, 2.0], [1.41, 5.983, 2.0], [4.23, 1.994, 2.0], [4.23, 5.983, 2.0], [7.051, 1.994, 2.0], [7.051, 5.983, 2.0], [9.871, 1.994, 2.0], [9.871, 5.983, 2.0], [2.82, 3.988, 3.41], [2.82, 0.0, 3.41], [5.64, 3.988, 3.41], [5.64, 0.0, 3.41], [8.461, 3.988, 3.41], [8.461, 0.0, 3.41], [0.0, 3.988, 3.41], [0.0, 0.0, 3.41], [4.23, 5.983, 4.82], [4.23, 1.994, 4.82], [7.051, 5.983, 4.82], [7.051, 1.994, 4.82], [9.871, 5.983, 4.82], [9.871, 1.994, 4.82], [1.41, 5.983, 4.82], [1.41, 1.994, 4.82], [5.642, 0.0, 6.236], [5.638, 3.988, 6.236], [8.449, 0.0, 6.25], [8.446, 3.988, 6.239], [-0.009, 0.0, 6.243], [0.009, 3.988, 6.243], [2.834, 0.0, 6.24], [2.831, 3.988, 6.251], [7.044, 1.993, 7.729], [7.044, 5.983, 7.729], [9.861, 1.991, 7.707], [9.86, 5.986, 7.707], [1.42, 1.997, 7.707], [1.42, 5.979, 7.707], [4.237, 1.995, 7.729], [4.237, 5.981, 7.729], [8.441, 3.988, 9.119], [8.461, 0.0, 9.148], [-0.008, 3.988, 9.094], [0.007, -0.001, 9.094], [2.819, 3.988, 9.148], [2.839, -0.001, 9.119], [5.673, 3.988, 9.136], [5.607, 0.0, 9.136], [9.873, 5.992, 10.609], [9.873, 1.984, 10.609], [1.406, 5.972, 10.609], [1.406, 2.004, 10.609], [4.217, 5.953, 10.632], [4.217, 2.023, 10.631], [7.061, 6.011, 10.631], [7.062, 1.965, 10.631], [0.009, -0.001, 11.889], [-0.011, 3.988, 11.89], [2.852, 0.0, 11.926], [2.812, 3.987, 12.01], [5.592, 0.0, 11.869], [5.688, 3.988, 11.869], [8.467, -0.001, 12.009], [8.428, 3.988, 11.927], [-1.413, 3.989, 14.0], [8.541, 0.001, 14.323], [1.415, 7.975, 13.998], [2.74, 3.989, 14.324]], "held_atoms": [0, 1, 2, 3, 4, 5, 6, 7, 8, 9, 10, 11, 12, 13, 14, 15, 16, 17, 18, 19, 20, 21, 22, 23], "kicked_atoms": [65], "direction_of_the_kick": [0, 0, 1], "moves_of_over_0.2_Å_by_the_end_of_the_trial_at_3.873_eV": {"Al 62": [0.22, 0.01, 3.44], "Br 65": [-0.06, 0.0, 3.35]}}, "run_times": ["r²SCAN relaxation in VASP (68 atoms): 1,147 s on 32 vCPUs (AMD EPYC).", "single point in VASP (r²SCAN), 9 runs (66 to 68 atoms): 177 to 713 s each on 32 vCPUs (AMD EPYC, Intel Xeon).", "single points of a free atom or molecule in VASP, in several spin states (r²SCAN), 6 runs (1 to 2 atoms): 48 to 64 s each on 16 vCPUs (AMD EPYC, Intel Xeon).", "a leg of a r²SCAN trajectory in VASP, 5 runs (68 atoms): 3,383 to 5,902 s each on 32 vCPUs (AMD EPYC, Intel Xeon).", "single points in VASP (r²SCAN, r²SCAN+rVV10, PBEsol, RPBE), 2 runs (67 to 68 atoms): 211 to 221 s each on 32 vCPUs (Intel Xeon).", "single points of a free atom or molecule in VASP, in several spin states (r²SCAN, r²SCAN+rVV10, PBEsol, RPBE) (1 atoms): 83 s on 16 vCPUs (AMD EPYC).", "r²SCAN single point in VASP, with Bader's charges by critic2 (68 atoms): 179 s on 32 vCPUs (AMD EPYC)."]}